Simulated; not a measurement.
{"formula": "C12H12O4", "space_group": "C2/m", "property": "Bader charges", "method": {"name": "r²SCAN+rVV10, with Bader's analysis of the density", "program": "our DFT code", "known_error": "In our tests on over 100 crystals, our DFT code's and VASP's mean charges of an element differed by 0.01 e in the median, and by about 0.3 e at most, in perchlorates, where our DFT code's match a calculation with all the electrons."}, "notes": ["Sites are numbered by element in the order of the structure's list, and are given only where an element's atoms differ by 0.05 e or more.", "A Bader charge is not an oxidation state: in a salt it's usually smaller, and in an alloy it also counts how the atoms share the space.", "Our own script averages the atoms' charges, and gives any maximum of the density on a bond between two like atoms of a non-metal or metalloid to those atoms.", "The remaining notes are on the crystal's structure and ground state.", "In a crystal of molecules, the gap in r²SCAN+rVV10 was typically 35 to 45% narrower than by G₀W₀ in our tests."], "structure": {"cell": {"a": 13.571, "b": 6.129, "c": 5.785, "beta": 92.11}, "sites": [["C", "4i", 0.05, 0, 0.2099], ["C", "4i", 0.0985, 0, 0.9697], ["C", "4i", 0.2044, 0, 0.9219], ["C", "4i", 0.3172, 0, 0.6235], ["C", "8j", 0.0239, 0.18, 0.8792], ["H", "4i", 0.0904, 0, 0.3759], ["H", "4i", 0.3127, 0, 0.4358], ["H", "8j", 0.0466, 0.3233, 0.7841], ["H", "8j", 0.1453, 0.3546, 0.3097], ["O", "4i", 0.2167, 0, 0.6932], ["O", "4i", 0.2724, 0, 0.0646]], "relaxed_in": "r²SCAN+rVV10", "starting_structure": "a measured one from the Crystallography Open Database"}, "values": {"mean_charges_e": {"C": 0.33, "H": 0.06, "O": -1.19}, "charges_of_unlike_sites_e": {"C1": -0.04, "C2": 0.0, "C3": 1.64, "C4": 0.41, "C5": -0.01, "H1": 0.08, "H2": 0.11, "H3": 0.06, "H4": 0.05, "O1": -1.15, "O2": -1.24}, "mean_basin_volumes_Å3": {"C": 8.3, "H": 6.4, "O": 15.6}}, "ground_state": {"method": "r²SCAN+rVV10", "program": "our DFT code", "energy_above_hull_meV_per_atom": 392, "magnetic_order": "none"}, "notes_on_the_results": {"notes": ["The remaining notes are on the crystal's structure and ground state.", "Its volume ends 7% smaller than in the measured structure from which it began. The calculation leaves out thermal and zero-point expansion."]}, "run_times": {"this_property": ["Our DFT code, r²SCAN+rVV10 single point with Bader charges (28 atoms, 160 k-points): 14 s on 16 vCPUs (AMD EPYC)."]}}